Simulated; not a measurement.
{"material": "amorphous W₅₉Y₄₁", "family": "amorphous metals", "design": {"base": "W", "second": "Y", "second_percent": 41, "third": null, "third_percent": 0, "fourth": null, "fourth_percent": 0}, "nominal_atomic_percent": {"W": 59.0, "Y": 41.0}, "method": "One cell of this glass, which learned potentials quenched from the melt and DFT then relaxed. One cell's values scatter about the glass's. So fast a quench leaves more disorder than a real glass has, and the composition may really crystallise or unmix. VASP then calculated the cells in r²SCAN at one k-point, without spin. A cell counts as relaxed if no force is over 0.15 eV/Å. For the moduli, our DFT code relaxed the atoms of this cell further, to a tolerance of 0.01 eV/Å, in r²SCAN at one k-point, at VASP's volume and with spin treated as in VASP. No atom moved by more than 0.04 Å. Our DFT code then relaxed the atoms again under each of six strains, at ±1%. A cell gives no moduli if an atom then moves by over 0.15 Å. One k-point is coarse for a metal, so a finer mesh could move the moduli either way. The moduli are Voigt's averages, an upper bound. Neighbours are counted within the mean of their solid-angle shells, and their means are over the atoms. The mean bond length averages each kind of bond's median. The formation energy is from the elements' crystals and molecules, whose runs had their own cutoff and k-meshes, with no correction.", "check_against_measurements": {"summary": "Against measurements on amorphous metals, this method's mean error, and its root-mean-square error in a change, were: density 3% high and 9% (31 cases); Young's modulus 9% low and 17% (58 cases, and 2 with no value). Over amorphous materials of all sorts, they were 1% high and 2% for 50 bond lengths, and 1% high and 13% for 53 coordination numbers. No formation energy or thermal conductivity was compared. Magnetisations were compared almost only for alloys rich in Fe, Co and Ni. The spins start parallel, so a dilute alloy can keep a moment here and really be no ferromagnet, as Co₄₅Y₅₅ did, with 0.12 T. Moduli for which DFT relaxed the atoms under strain, as here, weren't compared with measurements. In those that were, a learned potential proposed how the atoms shift, which relaxes them less fully, and so gives stiffer values. So this record's method is probably further below measured moduli, on average, than that comparison shows.", "properties": {"density": {"bar": "missed, with an error in a change of 9%, against a bar of 5.5% and 80% for predicting no change", "least_change_taken_as_resolved": "10%"}, "Young's modulus": {"bar": "unchecked", "least_change_taken_as_resolved": "22%"}}}, "caution": "Some of these results are doubtful; see the notes after them.", "atoms_in_the_cell": {"W": 60, "Y": 42}, "density_g_per_cm3": 10.763, "youngs_modulus_gpa": 69.217, "mean_coordination": 12.353, "mean_bond_length_angstrom": 3.143, "formation_energy_ev_per_atom": 0.416, "bulk_modulus_gpa": 93.1, "shear_modulus_gpa": 25.15, "failures": [], "structure_from_the_learned_potential": {"cubic_cell_side_angstrom": 13.195, "positions_angstrom": {"W": [[12.051, 3.356, 13.121], [10.545, 1.252, 12.628], [7.688, 10.793, 9.869], [10.651, 2.872, 4.258], [5.696, 8.541, 0.019], [12.852, 9.362, 3.266], [3.217, 4.765, 0.176], [12.322, 10.485, 8.622], [3.588, 9.913, 0.703], [2.067, 9.388, 2.778], [6.98, 5.25, 3.627], [8.792, 4.116, 5.733], [10.563, 12.655, 1.158], [3.194, 2.406, 12.335], [8.606, 11.004, 2.766], [9.606, 5.275, 3.269], [6.267, 10.516, 1.783], [4.901, 0.619, 11.925], [3.21, 4.464, 10.412], [1.067, 3.759, 11.753], [7.235, 5.853, 9.922], [11.209, 8.207, 12.656], [0.492, 8.201, 0.511], [5.524, 5.86, 1.064], [5.394, 4.315, 9.084], [11.239, 11.617, 3.456], [9.268, 10.316, 7.599], [12.075, 4.385, 2.526], [8.773, 1.353, 5.94], [3.048, 11.715, 11.658], [1.921, 6.56, 11.595], [11.045, 2.506, 6.848], [8.267, 7.964, 8.211], [0.651, 11.567, 10.482], [13.033, 9.089, 10.784], [5.359, 12.332, 9.668], [11.993, 1.342, 2.372], [0.184, 5.651, 0.511], [3.058, 7.308, 0.784], [9.13, 11.821, 5.517], [11.43, 0.442, 5.298], [11.544, 7.09, 2.129], [4.896, 9.803, 10.875], [8.952, 6.653, 5.741], [11.655, 11.085, 6.087], [7.058, 8.395, 10.585], [7.93, 2.701, 3.47], [5.834, 11.561, 12.487], [7.484, 6.39, 12.607], [7.38, 12.779, 7.552], [9.877, 2.725, 1.538], [9.948, 9.309, 9.932], [10.958, 9.771, 1.501], [2.363, 9.127, 11.556], [5.267, 1.725, 9.45], [9.369, 6.989, 11.05], [10.324, 5.591, 0.445], [4.735, 6.563, 11.7], [9.419, 0.469, 3.404], [7.817, 4.453, 1.284]], "Y": [[8.514, 10.114, 12.834], [5.203, 2.761, 1.734], [6.409, 5.951, 6.678], [8.295, 7.748, 1.965], [3.977, 4.897, 3.669], [11.845, 5.608, 5.403], [7.932, 0.317, 10.975], [1.462, 2.938, 1.779], [5.934, 3.635, 11.913], [3.686, 12.831, 1.343], [11.089, 11.579, 11.512], [0.464, 0.751, 12.674], [5.824, 10.054, 7.698], [0.978, 9.576, 5.916], [3.404, 1.457, 4.296], [0.469, 11.031, 0.559], [4.231, 0.037, 7.033], [1.176, 6.52, 3.297], [2.398, 1.132, 9.768], [7.536, 0.432, 1.003], [3.239, 3.943, 7.207], [10.314, 8.775, 4.517], [3.44, 7.692, 5.851], [12.148, 5.915, 10.952], [9.211, 3.802, 11.683], [11.442, 8.029, 7.626], [0.284, 3.961, 8.426], [9.961, 5.221, 8.33], [0.382, 0.022, 7.346], [10.278, 12.961, 8.324], [7.993, 2.648, 8.571], [1.225, 7.178, 8.698], [4.405, 7.308, 9.062], [2.607, 10.539, 8.729], [3.951, 10.951, 4.348], [0.419, 2.766, 5.014], [6.559, 12.919, 4.243], [6.024, 2.708, 5.958], [7.25, 9.334, 5.071], [11.85, 2.009, 10.171], [4.95, 8.037, 3.07], [0.826, 12.436, 3.823]]}}, "structure_relaxed_by_dft": {"cubic_cell_side_angstrom": 13.158, "positions_angstrom": {"W": [[12.068, 3.36, 13.133], [10.47, 1.285, 12.622], [7.66, 10.743, 9.853], [10.621, 2.867, 4.293], [5.723, 8.498, 13.142], [12.82, 9.361, 3.223], [3.261, 4.742, 0.138], [12.224, 10.425, 8.686], [3.607, 9.896, 0.671], [2.097, 9.285, 2.689], [6.944, 5.209, 3.532], [8.755, 4.118, 5.662], [10.58, 12.627, 1.21], [3.194, 2.329, 12.521], [8.612, 10.997, 2.779], [9.622, 5.301, 3.241], [6.187, 10.492, 1.744], [4.823, 0.603, 11.753], [3.211, 4.544, 10.449], [1.075, 3.667, 11.659], [7.102, 5.806, 9.951], [11.027, 8.309, 12.636], [0.347, 8.06, 0.433], [5.56, 5.831, 1.067], [5.338, 4.24, 9.02], [11.244, 11.575, 3.489], [9.115, 10.209, 7.628], [12.138, 4.329, 2.56], [8.741, 1.338, 5.936], [3.034, 11.7, 11.622], [1.904, 6.572, 11.461], [11.007, 2.52, 6.907], [8.218, 7.867, 8.071], [0.682, 11.524, 10.5], [12.967, 9.053, 10.817], [5.191, 12.193, 9.685], [11.987, 1.291, 2.459], [0.446, 5.509, 0.537], [3.079, 7.305, 0.639], [9.103, 11.803, 5.521], [11.379, 0.458, 5.335], [11.555, 7.038, 2.137], [4.913, 9.786, 10.853], [8.952, 6.642, 5.686], [11.516, 11.076, 6.141], [7.106, 8.344, 10.491], [7.905, 2.707, 3.488], [5.736, 11.553, 12.551], [7.529, 6.346, 12.532], [7.123, 13.018, 7.622], [9.938, 2.721, 1.591], [10.015, 9.328, 9.936], [10.878, 9.792, 1.545], [2.357, 9.117, 11.53], [5.531, 1.49, 9.03], [9.403, 6.997, 10.994], [10.447, 5.589, 0.417], [4.775, 6.487, 11.664], [9.408, 0.469, 3.399], [7.886, 4.441, 1.267]], "Y": [[8.464, 10.197, 12.802], [5.246, 2.794, 1.769], [6.357, 5.92, 6.617], [8.29, 7.77, 1.94], [3.886, 4.904, 3.651], [11.864, 5.55, 5.415], [7.865, 0.323, 10.889], [1.501, 2.838, 1.78], [5.969, 3.51, 11.83], [3.62, 12.829, 1.364], [11.07, 11.634, 11.521], [0.445, 0.734, 12.579], [5.799, 10.031, 7.644], [0.858, 9.641, 5.941], [3.38, 1.484, 4.306], [0.473, 10.958, 0.605], [3.995, 13.016, 6.913], [1.148, 6.56, 3.345], [2.508, 1.316, 9.718], [7.515, 0.453, 0.998], [3.239, 3.984, 7.198], [10.288, 8.78, 4.532], [3.384, 7.847, 5.769], [12.167, 5.93, 10.914], [9.251, 3.836, 11.626], [11.371, 7.979, 7.579], [0.245, 3.96, 8.381], [9.9, 5.233, 8.322], [0.289, 0.052, 7.46], [10.13, 12.889, 8.356], [8.077, 2.728, 8.556], [1.234, 7.138, 8.573], [4.381, 7.295, 9.015], [2.535, 10.43, 8.704], [3.974, 10.908, 4.238], [0.443, 2.723, 5.072], [6.515, 12.899, 4.261], [5.998, 2.643, 5.957], [7.222, 9.273, 5.052], [11.802, 2.018, 10.104], [4.963, 7.964, 3.028], [0.863, 12.402, 3.932]]}}, "notes_on_the_results": {"known_limit": "A later test found that the cells of amorphous W₅₉Y₄₁ have partly unmixed. On average, W is 74% of the atoms in a cell's richer half and 40% in the other, where a random mix would give about 67% and 51%. The means over the cells may therefore depend on their size, and needn't be a uniform film's."}, "run_times": ["tight r²SCAN relaxation in our DFT code, 6 runs (98 to 102 atoms): 35 to 83 s each on 16 vCPUs (AMD EPYC, Intel Xeon).", "r²SCAN relaxations in our DFT code at a strain of each sign, 22 runs (98 to 102 atoms): 63 to 295 s each on 16 vCPUs (AMD EPYC, Intel Xeon)."]}